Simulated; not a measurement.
{"material": "amorphous B₅₄N₄₆ at 2.151 g/cm³", "nominal_atomic_percent": {"B": 54.0, "N": 46.0}, "how_its_cells_were_made": "Learned potentials (NEPs) cooled 6 melts of about 100 atoms (starting temperature 4000 to 4400 K) at 8.8 to 560 K/ps, at the stated density. Of several coolings of each, the amorphous one of lowest energy was annealed by the learned potential PET-MAD. The amorphous ones were 4 from NEP89. VASP, in r²SCAN+rVV10 without spin, then relaxed each glass's atoms at 0 K. Springs hindered gas molecules from forming while it was hot. The density is an input. So fast a quench leaves far more dangling bonds than a real film has, and the composition may really crystallise or unmix.", "cells": 4, "density": {"method": "It's an input.", "g_per_cm3": 2.15}, "pressure": {"method": "The static pressure at that density, in r²SCAN+rVV10 by our DFT code.", "known_error": "It was within 1.5 GPa of VASP's in 19 films. It depends on the quench, and isn't a prediction of a deposited film's stress.", "gpa": -1.5}, "thermal_conductivity": {"method": "Calculated by the harmonic theory of Allen and Feldman, in r²SCAN+rVV10 without spin, by our plane-wave PAW DFT code. That relaxed each cell's atoms again at its volume, to 0.003 eV/Å, and found its force constants by perturbation theory, at 500 eV and the k-point (¼, ¼, ¼). They were interpolated to 4×4×4 wavevectors, with the long-ranged forces of the Born charges. Those forces are left out in cell 2, and the levels there are smeared by 0.05 eV. A mode's diffusivity sums its couplings to the others by the heat flux, and we gave that sum's delta function a Gaussian's standard deviation of 2.3 to 2.4 meV, which is four spacings of the lower half of the modes. The modes have Bose–Einstein statistics, and the structure is frozen at every temperature. Anharmonicity, the long free paths of sound waves, any electrons' heat and a film's interfaces are left out.", "known_error": "It failed its check, and can read far too low. For 17 films of silicon nitride, silicon and carbon at room temperature, it gave a median 0.7 of the measured value, and 0.4 to 1.0 for eight in ten. It told them apart no better than one constant does. Hydrogenated silicon came out at a third of the measured value, and a bulk diamond-like carbon at under a tenth. Three carbon films read 0.8 to 1.5 at room temperature, and 0.4 to 0.9 at 100 K.", "numerical_tests": "In tests on ten networks' cells, more k-points moved the value at 300 K by 1% or less, and the Born charges' forces by up to 3%. Twice the atoms raised silicon's by 11%. VASP's force constants, with our own sum, agreed within about 1% in one cell.", "cautions": ["Some of these results are doubtful; see the notes after them."], "at_300_k_w_per_m_k": 1.46, "its_standard_error_over_the_cells": 0.008, "by_cell_at_300_k_w_per_m_k": {"1": 1.47, "2": 1.44, "3": 1.47, "4": 1.44}, "thermal_diffusivity_at_300_k_mm2_per_s": 0.774, "by_temperature_w_per_m_k": {"100 K": 0.411, "150 K": 0.698, "200 K": 0.98, "250 K": 1.24, "300 K": 1.46, "400 K": 1.79, "500 K": 2.03, "600 K": 2.18}, "notes_on_the_results": {"cautions": ["In every cell, halving or doubling the Gaussian changes the value at 100 K by 13 to 16%.", "Cell 2: Its response to a field was very uneven, or off by over 10% by the program's estimate, so it was run again without the field."]}}, "minimum_thermal_conductivity": {"method": "Cahill and Pohl's formula, for comparison, with the speeds of sound from Voigt's averages of VASP's r²SCAN+rVV10 elastic constants. For those a learned potential proposed how the ions follow a strain.", "known_error": "For 17 films, the value at 300 K was a median 0.75 of the measured one, and 0.55 to 1.5 for eight in ten. It told them apart no better than one constant does.", "longitudinal_and_transverse_speeds_km_per_s": [10.3, 5.86], "at_300_k_w_per_m_k": 1.7, "at_high_temperature_w_per_m_k": 2.7}, "thermodynamics": {"method": "Our harmonic sums over the same r²SCAN+rVV10 modes of our DFT code, at constant volume.", "known_error": "They weren't checked against measurements. They leave out anharmonicity, expansion, the glass transition and the configurational entropy.", "heat_capacity_j_per_g_k": {"100 K": 0.184, "150 K": 0.355, "200 K": 0.537, "250 K": 0.713, "300 K": 0.876, "400 K": 1.15, "500 K": 1.36, "600 K": 1.51}, "vibrational_entropy_at_300_k_j_per_k_and_mole_of_atoms": 7.43, "zero_point_energy_mev_per_atom": 143.0}, "vibrations": {"method": "Our sums over the same harmonic r²SCAN+rVV10 modes and Allen–Feldman diffusivities of our DFT code, with the cells pooled. A participation ratio is 1 where all atoms share a mode's energy equally.", "known_error": "They weren't checked against measurements. In four cells of various glasses, VASP's wavenumbers agreed within about 5 cm⁻¹ (root mean square). So small a cell describes the lowest band poorly, and overstates a localised mode's participation ratio.", "columns": ["per cent of the modes", "their mean diffusivity in mm²/s", "per cent of the conductivity at 300 K", "their mean participation ratio at Γ", "per cent of the infrared intensity at Γ, by the Born charges of cells 1, 3 and 4"], "by_wavenumber_per_cm": {"0 to 100": [0.9, 2.428, 6.4, 0.45, 0.0], "100 to 200": [5.2, 1.038, 15.6, 0.38, 0.1], "200 to 300": [7.1, 0.807, 15.4, 0.4, 0.2], "300 to 400": [7.1, 0.763, 13.0, 0.44, 0.4], "400 to 500": [7.7, 0.729, 11.6, 0.46, 0.9], "500 to 600": [9.6, 0.727, 12.1, 0.47, 1.3], "600 to 700": [11.1, 0.677, 10.6, 0.47, 1.8], "700 to 800": [8.4, 0.695, 6.6, 0.48, 3.1], "800 to 900": [5.2, 0.796, 3.7, 0.39, 2.3], "900 to 1000": [5.5, 0.593, 2.2, 0.38, 3.7], "1000 to 1100": [5.8, 0.324, 1.0, 0.33, 9.4], "1100 to 1200": [8.0, 0.267, 0.8, 0.3, 23.9], "1200 to 1300": [7.6, 0.293, 0.6, 0.31, 26.4], "1300 to 1400": [5.9, 0.346, 0.4, 0.29, 17.3], "1400 to 1500": [3.4, 0.285, 0.1, 0.19, 6.7], "1500 to 1600": [0.8, 0.097, 0.0, 0.07, 1.3], "1600 to 1700": [0.2, 0.005, 0.0, 0.04, 0.0], "1700 to 1800": [0.1, 0.071, 0.0, 0.02, 0.8], "1800 to 1900": [0.2, 0.005, 0.0, 0.02, 0.4], "1900 to 2000": [0.1, 0.002, 0.0, 0.02, 0.0]}}, "dielectric_response": {"method": "Perturbation theory in r²SCAN+rVV10 by our DFT code, on a shifted 2×2×2 mesh, with the ions' part from the harmonic modes at Γ. One soft mode can dominate that part in a cell, so these are medians over cells 1, 3 and 4.", "known_error": "These weren't checked against measurements, and defect levels in a quenched cell's gap can inflate them. In 16 cells the electronic constant was a median 7% above that of a method in VASP, and the static one 11%.", "electronic_dielectric_constant": 4.42, "static_dielectric_constant": 6.36, "mean_born_charges_e": {"B": 1.8, "N": -2.12}}, "notes_on_the_results": {"remarks": ["2 of the 6 melts ended with crystallites or stacked layers, and are left out."]}, "run_times": ["r²SCAN+rVV10 relaxation, perturbation theory with a field and Allen–Feldman sums in our DFT code, 4 runs (100 atoms): 374 to 530 s each on 16 vCPUs (AMD EPYC).", "r²SCAN+rVV10 relaxation, perturbation theory and Allen–Feldman sums in our DFT code (100 atoms): 309 s on 16 vCPUs (AMD EPYC)."]}